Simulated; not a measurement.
{"formula": "MgCdSe2", "space_group": "P-4m2", "property": "point defect", "of": {"defect": "Li on Cd's site"}, "method": {"name": "r²SCAN+rVV10 supercell at one k-point, searched from several starting structures in PBEsol, corrected for its size, and set against HSE06's band edges", "program": "VASP 6.6.1, with our DFT code for the band edges and the permittivity, and pydefect 0.10.1 for the correction", "known_error": "Twenty-four acceptors' levels were 0.26 eV from measured ones on average, and mostly too deep, and localised holes were up to 0.8 eV too deep; formation energies were 0.5 eV off for Schottky and Frenkel pairs, nearly all in halides, and a like calculation of neutral oxygen vacancies was 0.8 eV off."}, "notes": ["Charges from +1 to −1 were calculated, in a supercell of 48 atoms whose images lie 11.3 Å apart. There, at one k-point, VASP relaxed eight defect structures with PBEsol, and then, with r²SCAN+rVV10, the best at each charge that the defect held. A relaxation stops, often at its first step in the second functional, once it is predicted to gain under 4 meV more in the first or 8 meV in the second, and that gain is counted. One that runs out of steps may have up to 50 meV left. The size correction (after Kumagai and Oba) uses a static permittivity of 7.9 to 8.1 by axis.", "The remaining notes are on the crystal's structure and ground state.", "The gap in r²SCAN+rVV10 is typically 20 to 30% too narrow, by our tests."], "caution": "Some of these results are doubtful; see the notes after them.", "values": {"host_band_gap_eV": 2.49, "stable_charges": [0, -1], "further_charges_may_be_stable": true, "transition_levels": [{"charges": "0/-1", "above_valence_band_eV": 0.61, "below_conduction_band_eV": 1.88, "kind": "hole localised at the defect"}], "formation_energy_with_fermi_level_at_valence_band_top_eV": {"+1": 1.09, "0": 1.04, "-1": 1.65}, "formation_energy_with_fermi_level_in_mid_gap_eV": 0.4, "growth_for_these_energies": {"favours_the_defect": "most", "chemical_potentials_from_elements_at_0_K_eV": {"Li": -2.1, "Cd": -1.39}, "in_equilibrium_with": ["the phases into which the crystal would decompose, in its place", "solid MgSe from the Materials Project", "solid Li₂Se from the Materials Project", "solid MgSe₂ from the Materials Project"]}, "unpaired_electrons": {"0": 1, "-1": 0}, "capture_of_a_carrier": {"charge_before": 0, "captures": "electron", "zero_phonon_line_eV": 1.88, "relaxation_energy_eV": 0.66, "mean_phonon_energy_meV": 23, "huang_rhys_factor": 27.9, "classical_barrier_to_nonradiative_capture_eV": 0.57, "emission_peak_if_radiative_eV": 1.23, "emission_width_at_300_K_eV": 0.45}}, "structure": {"cell": {"a": 4.259, "c": 5.991}, "sites": [["Mg", "1a", 0, 0, 0], ["Cd", "1c", 0.5, 0.5, 0.5], ["Se", "2g", 0, 0.5, 0.2388]], "relaxed_in": "r²SCAN+rVV10", "starting_structure": "a calculated one, made by putting other elements into a structure from the Materials Project or the Crystallography Open Database and relaxing it with the learned potential PET-OMat"}, "ground_state": {"method": "r²SCAN+rVV10", "program": "our DFT code", "energy_above_hull_meV_per_atom": 14, "magnetic_order": "none"}, "notes_on_the_results": {"notes": ["Aligned by the mean electrostatic potential, HSE06's valence-band top lies 0.30 eV below r²SCAN+rVV10's, and its conduction-band bottom 0.17 eV above r²SCAN+rVV10's, whose gap is 2.02 eV with the supercell's settings. Unless it is said below, a deep level stays put while those edges move, so its depth changes by that edge's shift.", "At the level (0/−1) the hole is localised on a single Se (one with 1 Cd, 1 Li and 2 Mg neighbours). Its energy is taken from the orbital that it empties, in the distorted cell with that orbital filled, since r²SCAN would spread it out, and moves with the valence-band top from r²SCAN to HSE06. It isn't known whether the defect can turn positive, since no starting structure put a second hole into the first one's distortion.", "At a charge of −1, it has 4 Se at 2.55 Å, where Cd had 4 Se at 2.64 Å. At a charge of 0 the defect has the localised hole. 70% of its orbital is on one Se. The Se's 2 bonds to Mg, of 2.53 Å, lengthen by 0.09 Å, its bond to Li, of 2.55 Å, lengthens by 0.63 Å, and its bond to Cd, of 2.61 Å, lengthens by 0.10 Å. The Se moves 0.41 Å relative to those neighbours.", "At a charge of +1 it or the atoms near it can rearrange, but the best such structure that was found misses being stable by 0.05 eV where it comes nearest: it has 4 Se at 2.43 to 2.58 Å, where Cd had 4 Se at 2.64 Å, and lies 0.5 Å off the site, and 2 Se atoms have moved 0.9 Å off their sites.", "These energies put the crystal 14 meV per atom above its competing phases, which is within the functional's error, so the chemical potentials are those at which those phases coexist.", "At a charge of 0 the defect can capture an electron from the conduction-band bottom, which frees 1.88 eV. The atoms then move, by 4.6 amu^½ Å in mass-weighted distance, and give 0.66 eV to phonons, so the emission peaks at 1.23 eV. Of that relaxation, 0.13 eV is the correction for the cell's size, mostly for the ions' polarisation beyond it. The motion and its forces are only those within the cell. By the forces that set off that motion, the phonons' mean energy is 23 meV, and so the Huang–Rhys factor is 28. That makes the band 0.29 eV wide at half its height in the cold, and 0.45 eV at 300 K. The two states' parabolas cross 0.57 eV up, which is the classical barrier to capture without light. Any error in HSE06's gap passes into these energies. Stiff modes rule the phonons' mean energy, so the Huang–Rhys factor is a lower bound. In our tests in GaN, this method's emission peaks were 0.15 to 0.9 eV too low.", "With the Fermi level less than 0.84 eV below the conduction-band bottom its energy is below zero, so it would form until it had pushed the Fermi level back.", "Only the nearest neighbours are listed, so longer bonds may be left out. HSE06 often makes so wide a gap too narrow, by a few tenths of an eV or, in the widest, by over 2 eV, so levels may lie further from one edge or both than is given, and one just inside the true gap may be missed. The edges' error also passes into the formation energies of charged states, and of those with a shallow or localised carrier."]}, "run_times": {"this_property": ["Our DFT code, r²SCAN single point, 2 runs (4 atoms): 3 s (96 k-points) and 7 s (360 k-points) on 4 vCPUs (Intel Xeon).", "Our DFT code, r²SCAN single point with band energies, 3 runs (4 atoms): from 4 s (96 k-points, bands at 3 k-points) to 7 s (96 k-points, bands at 78 k-points) on 4 vCPUs (Intel Xeon), summing to 16 s.", "Our DFT code, HSE06 single point (4 atoms, 108 k-points): 14 s on 16 vCPUs (Intel Xeon).", "Our DFT code, r²SCAN DFPT Γ-point phonons, permittivity and Born charges with their ground state (4 atoms, 150 k-points, 600-point k-mesh for the field's response in a reduced basis): 3.1 min on 4 vCPUs (Intel Xeon).", "pydefect, finite-size charge corrections, 11 runs: 2 to 3 s each on 4 vCPUs, summing to 23 s.", "Its runs, timed or not, include those on the perfect crystal, and any on an element, but not those behind its hull of competing phases."]}}